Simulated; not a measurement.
{"formula": "YAu2Te3", "space_group": "C2/m", "property": "Mössbauer parameters", "of": {"nucleus": "197Au"}, "method": {"name": "r²SCAN+rVV10", "program": "dft", "known_error": "Those of linear gold(I) were 11 to 38% too small, and those of square-planar gold(III) up to 1.9 mm/s off, most of all where the measured one is near zero."}, "notes": ["Spin–orbit coupling is left out, which can move the gradients at and beside Au and Te. In our tests it moved some heavy elements' by next to nothing, and Bi's in Bi₂Se₃ by over half."], "values": {"sites": {"Au1": {"isomer_shift_mm_per_s": null, "quadrupole_splitting_mm_per_s": -2.1, "Vzz_1e21_V_per_m2": -19.5, "asymmetry": 0.29, "Vzz_axis": "at 22° to its shortest bond (to Te)"}, "Au2": {"isomer_shift_mm_per_s": null, "quadrupole_splitting_mm_per_s": -0.73, "Vzz_1e21_V_per_m2": -6.69, "asymmetry": 0.37, "Vzz_axis": "along c"}}}, "structure": {"cell": {"a": 21.778, "b": 4.166, "c": 7.618, "beta": 97.51}, "sites": [["Y", "4i", 0.1493, 0, 0.0419], ["Au", "4i", 0.2036, 0, 0.4416], ["Au", "4i", 0.4505, 0, 0.8537], ["Te", "4i", 0.0802, 0, 0.3754], ["Te", "4i", 0.2519, 0, 0.7914], ["Te", "4i", 0.4195, 0, 0.1954]], "relaxed_in": "r²SCAN+rVV10", "starting_structure": "a calculated one from the Alexandria database"}, "ground_state": {"method": "r²SCAN+rVV10", "program": "dft", "energy_above_hull_meV_per_atom": 95, "magnetic_order": "none"}, "notes_on_the_results": {"notes": ["The parameters are for atoms at rest. Velocities are for the γ ray of 77.3 keV. The splitting has the sign of eQVzz, for the ground level's tabulated quadrupole moment Q of +547 mb (Stone, IAEA, INDC(NDS)-0833, 2021). A site's number counts its element's sites in the structure's order.", "At Au1 the isomer shift comes out as +0.03 mm/s.", "At Au2 the isomer shift comes out as +0.94 mm/s.", "By Löwdin's projections in the DFT code, Au1's d orbitals hold 9.75 electrons, and dxy + dx²−y² − (dxz + dyz)/2 − dz² is +0.04, with z along the axis of Vzz; Au2's d orbitals hold 9.67 electrons, and dxy + dx²−y² − (dxz + dyz)/2 − dz² is +0.04, with z along the axis of Vzz. These counts move charge from anions to cations, so they compare only between sites with like neighbours, and to about 0.03 electron. A positive imbalance makes Vzz more positive, but uneven p orbitals, which aren't counted, often outweigh it.", "The isomer shift is against a source in Pt, from the density at the nucleus by a straight line that is fitted to the measured shifts of 12 sites. It misses those by nearly a fifth of their range, so the shift isn't given as a value."]}, "run_times": {"this_property": ["r²SCAN+rVV10 single point with electric field gradients (12 atoms, 630 k-points): 1.9 min on 16 vCPUs (Intel Xeon).", "r²SCAN+rVV10 single point with electric field gradients on a coarser k-mesh as a check (12 atoms, 288 k-points): 61 s on 4 vCPUs (Intel Xeon).", "r²SCAN+rVV10 single point (12 atoms, 288 k-points): 25 s on 16 vCPUs (AMD EPYC).", "Together these used 41 vCPU-minutes."]}}